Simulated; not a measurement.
{"material": "amorphous Al₁O₁.₀₉N₀.₂₇ on monolayer WSe₂", "family": "amorphous insulators on monolayer channels", "design": {"channel": "WSe2", "host": "Al", "guest": null, "share": 0.3, "nitrogen": 0.2}, "what": "band alignment of amorphous Al₁O₁.₀₉N₀.₂₇ and monolayer WSe₂, as the mean of 10 stacks", "method": "A stack is periodic, with one perfect trigonal prismatic sheet of 12 formula units between the two faces of a film of the insulator. The film was melted and quenched alone by the learned potential PET-MAD, with every mass set to 25 u, and four hydrogens on each face, which extra anions balance (two H₂O in an oxide). Restraints kept it within 21 Å, the anions apart, and each hydrogen on an anion near its face. That potential, with D3's dispersion, laid the sheet on the film and set the stack's height. Then r²SCAN+rVV10 relaxed its atoms for up to about eight steps at Γ, and r²SCAN at one other k-point lined up the sheet and the film's middle by the potentials at their atoms. The insulator's edges are medians over 6 cells of the glass alone, which PET-MAD quenched and r²SCAN relaxed. They are from PBE0 with 1/ε∞ of exact exchange, in one snapshot of PET-MAD's zero-point and 300 K vibrations. The sheet is cut from the 2H crystal, as r²SCAN+rVV10 relaxes that. Its edges are the free sheet's in HSE06, each moved as spin–orbit coupling moves r²SCAN's. The code is our DFT code, but for the crystal, the spin–orbit shifts and the glass's ε∞, which are VASP's. VASP is version 6.6.1, in our patched build r9 for the channel, and our patched build r10 for the permittivity. Stacks and cells of the glass are tested by their structures, with limits of our own, and those that fail are left out of the means. A stack fails if its film flew apart in the melt, if its film is polarised, if it holds a molecule of N₂, or if it partly crystallised. A cell of the glass fails for either of the last two reasons, and also counts as partly crystallised if neighbouring cations' bond-order vectors q₆ overlap by over 0.5 on average. One with a bond between two anions is also run in r²SCAN on 2×2×2 k-points, and fails unless it has a gap of at least 0.5 eV there. Any that fail several tests are counted under only one. The method's own check against measurements was made without these tests. A film counts as polarised if its ions' formal charges, such as −2 for O, add up to a dipole of over 15 e Å, or if its potential varies by over 1 eV with depth. That potential is r²SCAN's at the atoms, less the bulk glass's, averaged over each of six layers 3 Å deep, and without the part that the two surfaces share in the median of this design's films. PET-MAD gives forces in two ways, as the gradient of its energy and by a quicker direct prediction, which needn't agree with it. The glass alone was quenched with the gradient. The stacks, and the glasses in the method's own check against measurements, were quenched with the direct forces. The optical permittivity is from r²SCAN in VASP.", "check_against_measurements": {"summary": "This method failed its check, against 20 barriers for holes by photoemission on MoS₂ and WS₂ of one or more layers. A change of insulator was 1.31 eV off (root mean square), where 0.5 was allowed and predicting no change gives 1.28. The values were 1.0 eV off, and the worst, one each of TiO₂ and ZnO, 2.5 eV. Three changes of channel on silica were 0.95 eV off, against 0.57. Six conduction edges by internal photoemission were from 0.4 eV too low to 1.4 eV too high. These figures are from before hydrogen was tethered to the anions in the melt. The channel's gap, which the barrier for electrons subtracts, is unchecked, as are the density, the permittivity and the bonds.", "properties": {}}, "caveats": ["A stack has a gap if r²SCAN gives it over 0.3 eV at its one k-point. The others are averaged in, and the mean is unsound if they are the majority.", "By our own rule, a cell is partly crystallised if its cations' strongest Bragg peak is over half a perfect crystal's. Glassy ones have 0.15 to 0.4 of it, and some lie between.", "The hybrid's gaps of these glasses can miss those of real films by about 2 eV either way. Silica's is 9.9 eV against a measured 8.9 (Afanas'ev and Stesmans, 2000).", "The quick quench leaves defects in some films, such as molecules of water, or silicon with under four anions."], "caution": "Some of these results are doubtful; see the notes after them.", "percent_of_stacks_with_a_gap": 100.0, "channel_gap_ev": 1.763, "values": {"electron_barrier_ev": 1.247, "hole_barrier_ev": 2.867, "insulator_gap_ev": 5.876, "density_g_cm3": 2.942, "optical_permittivity": 2.98}, "standard_errors_of_sampling": {"electron_barrier_ev": 0.19, "hole_barrier_ev": 0.209, "insulator_gap_ev": 0.108, "density_g_cm3": 0.034, "optical_permittivity": 0.022}, "standard_deviation_between_stacks_ev": 0.595, "with_the_glass_edges_from": {"r2scan": {"electron_barrier_ev": 0.587, "hole_barrier_ev": 1.383}, "hse06": {"electron_barrier_ev": 0.78, "hole_barrier_ev": 2.097}, "dielectric_dependent_pbe0_at_rest": {"electron_barrier_ev": 1.388, "hole_barrier_ev": 2.971}}, "tests_of_the_structures": {"stacks": {"calculated": 16, "passed": 10, "polarised": 6}, "cells_of_the_glass": {"calculated": 6, "passed": 6}}, "estimate_for_four_sheets": {"how": "No such stack was calculated. Four free sheets' edges are placed by the potentials at their outermost sheet's atoms, in the monolayer's line-up. They are from a 6×6 k-mesh, which can widen the gap by about 0.1 eV.", "electron_barrier_ev": 1.363, "hole_barrier_ev": 2.924, "channel_gap_ev": 1.59}, "definitions": "The barrier for holes is the channel's valence edge less the insulator's, and that for electrons is the insulator's conduction edge less the channel's. By our own rule, the glass's valence edge passes over one filled level for every 20 anions, which in oxides usually puts it 0.2 to 0.7 eV under the highest, and with nitrogen can put it further. Its conduction edge passes over up to as many empty levels that are spread over fewer than ten atoms.", "notes_on_the_results": {"caveats": ["The barriers rest on the dipoles of the film's faces, which the potential and the assumed amount of hydrogen set, and the standard errors leave that out. The potential feels no long-range field, and nothing keeps a film unpolarised. So a stack's barriers are for the film's middle, between faces whose own can differ by up to 1 eV in the stacks that count. An insulator that is grown on a sheet may meet it quite differently, and its screening of the sheet's gap isn't included."]}, "run_times": ["r²SCAN and HSE06 on the channel in our DFT code, 2 runs (3 to 12 atoms): 24 to 45 s each on 16 vCPUs (AMD EPYC, Intel Xeon).", "melt and quench of the film with PET-MAD, 16 runs (163 atoms): 1,079 to 4,240 s each on 4 vCPUs (AMD EPYC, Intel Xeon).", "relaxation of the sheet on the film with PET-MAD and D3, 16 runs (199 atoms): 601 to 981 s each on 4 vCPUs (AMD EPYC).", "r²SCAN+rVV10 relaxation of the stack in our DFT code, 16 runs (199 atoms): 67 to 233 s each on 16 vCPUs (AMD EPYC, Intel Xeon).", "melt, quench and vibrations of the glass with PET-MAD, on its energy's gradient, 6 runs (130 atoms): 3,386 to 4,934 s each on 4 vCPUs (Intel Xeon).", "r²SCAN relaxation of the glass in our DFT code, 6 runs (130 atoms): 61 to 313 s each on 16 vCPUs (AMD EPYC, Intel Xeon).", "levels of the glass in our DFT code, once with HSE06 and twice with dielectric-dependent PBE0, 6 runs (130 atoms): 132 to 241 s each on 16 vCPUs (AMD EPYC)."]}